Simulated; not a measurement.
{"formula": "LaPdBi", "space_group": "F-43m", "property": "refractive index and optical absorption", "method": {"name": "r²SCAN with spin–orbit coupling, by independent particles, with the shift that would give HSE06's gap without the coupling, and without excitons, local fields or phonons", "program": "dft", "known_error": "In our tests it missed 15 measured gaps of compounds of Tl, Pb or Bi by 0.4 eV on average, mostly too low, and eight refractive indices were 4% too high."}, "notes": ["Each transition is smeared by 0.1 eV, which limits how well an onset is placed.", "r²SCAN misplaces the f levels of La, so the transitions from or to them are unreliable.", "The onsets share the error of HSE06's gap. In our tests on nine compounds of Pd, Pt or Ir without moments, none an oxide, fluoride or chloride, HSE06 missed the measured gap by 0.3 eV on average, either way.", "The remaining notes are on the crystal's structure and ground state.", "The ground state's two gaps alone don't show whether spin–orbit coupling has inverted the bands.", "Without spin–orbit coupling, the gap in r²SCAN+rVV10 of a compound of Pb, Bi or Po can be far wider than the real one, as it is in PbTe and Bi₂Te₃.", "With spin–orbit coupling a gap in r²SCAN+rVV10 is usually too narrow, unless the bands are inverted, so it needn't be nearer the real one than the gap without."], "caution": "Some of these results are doubtful; see the notes after them.", "structure": {"cell": {"a": 6.888}, "sites": [["La", "4a", 0, 0, 0], ["Pd", "4c", 0.25, 0.25, 0.25], ["Bi", "4b", 0.5, 0.5, 0.5]], "relaxed_in": "r²SCAN+rVV10", "starting_structure": "a calculated one from the Materials Project"}, "values": {"refractive_index_at_long_wavelengths": 4.29, "electronic_permittivity": 18.4, "refractive_index_at_589_nm": 4.03, "abbe_number": null, "onset_of_direct_absorption_at_1_per_μm_eV": 0.84, "onset_above_band_gap_eV": 0.56, "onset_of_direct_absorption_at_10_per_μm_eV": 1.18, "direct_absorption_at_589_nm_per_μm": 45, "efficiency_of_an_ideal_solar_cell_0.5_μm_thick_by_direct_absorption_percent": 3.0}, "ground_state": {"method": "r²SCAN+rVV10", "program": "dft", "energy_above_hull_meV_per_atom": 0, "magnetic_order": "none"}, "notes_on_the_results": {"notes": ["Every transition is moved up by 0.24 eV, which without the coupling would make the least direct gap 0.96 eV, as in HSE06. The coupling narrows r²SCAN's least direct gap by 0.17 eV, to 0.55 eV, which the shift makes 0.79 eV. It narrows r²SCAN's band gap by 0.20 eV, and the same change turns the 0.48 eV in HSE06 into 0.28 eV.", "Up to 8 eV, the mean ε₂, smoothed, has peaks of 17 at 1.5 eV and 14 at 4.5 eV.", "Light of 589 nm lies above the direct gap, so the index there is the real part of a complex one, which we haven't tested and which can change fast with the wavelength. The index doesn't rise from 656 nm to 486, where it is 4.18 and 3.38, so it has no Abbe number.", "Sunlight (AM1.5G) offers 69.0 mA/cm² above the band gap of 0.28 eV, of which a film 500 nm thick on a mirror, with no reflection at its front, absorbs 53.4 by direct transitions. With only the radiative loss of a perfect absorber with that gap, a film's efficiency would be 3.0%.", "Without the coupling, by the same functional and shift, absorption would reach 1 per μm at 1.01 eV, which is 0.53 eV above its band gap of 0.48 eV; at 589 nm the absorption would be 53 per μm and the index 4.03; a film's efficiency would be 9.4%."]}, "run_times": {"this_property": ["r²SCAN single point, 2 runs (3 atoms): 5 s (5×5×5 k-mesh) and 5 s (8×8×8 k-mesh) on 4 vCPUs (AMD EPYC).", "r²SCAN single point with band energies, 2 runs (3 atoms, 7×7×7 k-mesh): 4 s (bands at 8 k-points) and 7 s (bands at 69 k-points) on 4 vCPUs (AMD EPYC).", "HSE06 single point with band energies (3 atoms, 6×6×6 k-mesh, bands at 1 k-point): 17 s on 16 vCPUs (AMD EPYC).", "r²SCAN+SOC single point with band energies (3 atoms, 6×6×6 k-mesh, with a search for the band edges over many further k-points): 9 s on 4 vCPUs (AMD EPYC).", "r²SCAN+SOC ground state and band symmetries (3 atoms, 6×6×6 k-mesh): 7 s on 16 vCPUs (AMD EPYC).", "r²SCAN+SOC single point with independent-particle optics (3 atoms, 7×7×7 k-mesh, 35×35×35 k-mesh for the optics, 66 empty bands): 6.7 min on 16 vCPUs (AMD EPYC).", "r²SCAN single point with independent-particle optics (3 atoms, 7×7×7 k-mesh, 35×35×35 k-mesh for the optics, 33 empty bands): 59 s on 16 vCPUs (AMD EPYC).", "r²SCAN single point with independent-particle optics (3 atoms, 7×7×7 k-mesh, 33 empty bands): 15 s on 4 vCPUs (AMD EPYC).", "Together these used 2.2 vCPU-hours."]}}